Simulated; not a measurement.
{"film": "amorphous Ga–Zn oxide (Ga:Zn = 5:1)", "defect": "one added H", "method": "Plane-wave PAW DFT in VASP 6.6.1, with the potentials In_d, Ga_d_GW, Zn, O and H, at 450 eV, in a periodic amorphous cell of about 72 metal atoms, made self-consistent at the one k-point (¼, ¼, ¼). Each run begins with a rough one in PBEsol, which in a charged cell gives a BRMIX warning, as it starts from neutral atoms. Every run is a single point at a structure that r²SCAN relaxed in our DFT code, in a cell that a learned potential had quenched. A defect's structure is a minimum from a search about one site. It needn't be the lowest there, nor its charge the stable one. The cell has one defect for about 100 O, and a uniform background cancels any charge. Its O are matched to the perfect film's by the least movement, which also names any vacant site, and a distance from the defect is from the nearest of that site and its H. r²SCAN and LAK are meta-GGAs, and HSE06 is a screened hybrid. A quadrupole coupling, as NMR sees it, is C_Q = eQV_zz/h, where V_zz is the largest principal value in size of the electric field gradient at the nucleus, with the atoms at rest and no spin. η is that tensor's asymmetry, from 0 to 1, and near 1 the sign of C_Q means little. Q is 2.85783 for ²H, −25.58 for ¹⁷O, 772 for ¹¹⁵In, 107 for ⁷¹Ga and 122 for ⁶⁷Zn, in mb (Pyykkö, Mol. Phys. 116, 1328, 2018), the last good to 8%. The cores are frozen, so their polarisation is left out. The atoms described are any H, any hydroxyl's O, the nearest metal to any H on metal and, where electrons are trapped, the nearby metal or pair of metals whose spheres gain most s electrons in r²SCAN. Beside an H, those must also match the metals that hold the electrons in our DFT code. If that leaves no O or no metal, the most changed one is added, which is that within 4 Å whose 1s level the defect moves most, up or down. In, Ga and Zn count as bonded to O within 2.65, 2.35 and 2.5 Å, and to H within 2.45, 2.2 and 2.25, and H to O within 1.3.", "film's_making": "The film is modelled by 8 cubic, periodic and stoichiometric cells of 174 atoms, with no surface and no hydrogen of their own. A learned potential cooled each from a melt, at 10 K/ps from 1,900 to 700 K, at no pressure. r²SCAN relaxed the cells to zero pressure, though a cube keeps a shear stress of about 1 GPa, and aged them: it put a vacancy (neutral, and +2) or a proton at each O, or a hydride beside each metal atom, relaxed, undid that and relaxed again, and kept any form that was over 0.04 eV lower with no O–O or metal–metal bond. A wider search can still find lower ones. A sputtered or ALD film isn't made so, and its structure may differ.", "known_errors": "Against PySCF's r²SCAN with all electrons in 11 small molecules, the gradients at In, Ga and Zn were on average 10 to 12% too small with the usual potentials, and 2 to 4% with semicore ones, which free the next s and p shells. With either they were about 4% too small at O, and 3% too large at H. In four cells of amorphous InGaZnO₄, semicore potentials raised In's by 10%, Ga's by 9% and Zn's by 4%. No value here is corrected for that. In five defects' cells with the usual potentials, a cutoff of 600 eV or four k-points moved an element's in r²SCAN by under 1% on average. No larger cell was tried, and no second code has repeated a film.", "lab_check": "Against seven measured couplings of Zn, Ga and O in crystalline oxides and hydroxides, r²SCAN's median miss was 20%, which misses our bar of 15%, LAK's 20% and HSE06's 18%. r²SCAN's were 20 to 26% too small at three Ga, 43% at the one Zn, and up to 17% too large at three O. With semicore potentials, which we tried afterwards, its median miss was 18%. We found none at In or H, or in a film.", "series": "Quadrupole couplings: added H atoms in amorphous Ga–Zn oxide (Ga:Zn = 5:1)", "cell": {"name": "cell 1, site 154", "atoms_with_no_defect": "Ga60 Zn12 O102", "side_Å": 12.77, "film's_density_g/cm³": 5.2}, "charge": "−1", "hydrogen_is": "a hydroxyl", "atoms_within_4_Å_of_the_defect_or_described_below,_by_their_numbers_in_this_cell,_xyz_in_Å": "H 174: 0.00 0.00 0.00; O 109: -0.17 0.09 -0.96; O 152: 1.18 0.41 1.59; Ga 21: 1.15 -0.82 -1.94; Ga 27: -1.04 1.83 -1.44; Ga 44: 1.15 2.17 0.90; O 83: -0.50 2.57 0.24; O 130: 0.46 -2.73 0.19; Ga 37: 2.71 -0.12 0.71; Zn 70: -0.01 -0.77 2.73; O 95: 2.60 -1.09 -0.88; O 114: 2.46 1.69 -0.30; O 96: -3.09 0.30 -0.21; O 154: -1.44 -2.13 2.26; O 115: -1.78 0.71 -2.85; Ga 47: -2.88 -0.44 -1.91; Ga 53: -1.20 -3.35 0.86; O 102: 0.57 -2.40 -2.72; O 165: 1.57 0.31 -3.31; Ga 59: -1.24 1.22 3.27; O 148: 2.77 -1.82 1.68; O 128: 0.17 2.83 -2.43; O 77: -2.37 -2.18 -2.19", "about_this_form": ["In r²SCAN this form's highest filled level lies over the conduction edge or within 0.3 eV of it, so in a larger cell the band may take its electrons.", "Its H is bonded as at charge +1, and metals nearby trap the two further electrons. Except in Ga-rich films with no In, such forms nearly always lie over their site's form at +1 in HSE06, even with the Fermi level at the conduction edge.", "The film doesn't go back once this defect is undone, so its changes include a lasting rearrangement."], "nuclei": [{"nucleus": "²H of atom 174", "is": "a hydroxyl's H", "neighbours_(and_how_many_O_each_metal_has)": "nearest O at 0.975 and 2.02 Å; its O has Ga at 1.88 Å (4 O), Ga at 2.00 Å (5 O)", "C_Q_MHz": {"r²SCAN": 0.262, "LAK": 0.262, "HSE06": 0.263}, "η": {"r²SCAN": 0.08, "LAK": 0.09, "HSE06": 0.08}}, {"nucleus": "¹⁷O of atom 109", "is": "a hydroxyl's O", "neighbours_(and_how_many_O_each_metal_has)": "Ga at 1.88 Å (4 O), Ga at 2.00 Å (5 O); H at 0.975 Å", "from_the_defect_Å": 0.97, "in_the_perfect_film": "Ga at 1.85 Å (4 O), Ga at 1.94 Å (5 O), Zn at 2.12 Å (4 O)", "moved_from_there_Å": 0.42, "in_the_perfect_film_in_r²SCAN": {"C_Q_MHz": 5.68, "η": 0.47}, "C_Q_MHz": {"r²SCAN": 7.07, "LAK": 6.91, "HSE06": 7.19}, "η": {"r²SCAN": 0.64, "LAK": 0.73, "HSE06": 0.62}}, {"nucleus": "⁷¹Ga of atom 59", "is": "a metal with a share of the trapped electrons", "neighbours": "O at 1.94, 2.00 and 2.02 Å; nearest metal Zn at 2.40 Å", "from_the_defect_Å": 3.71, "in_the_perfect_film": "O at 1.81, 1.85, 1.85 and 1.96 Å; nearest metal Zn at 3.00 Å", "moved_from_there_Å": 2.91, "s_electrons_gained_in_r²SCAN": 0.22, "in_the_perfect_film_in_r²SCAN": {"C_Q_MHz": 17.1, "η": 0.67}, "C_Q_MHz": {"r²SCAN": 38.2, "LAK": 38.5, "HSE06": 38.8}, "η": {"r²SCAN": 0.21, "LAK": 0.26, "HSE06": 0.25}}, {"nucleus": "⁶⁷Zn of atom 70", "is": "a metal with a share of the trapped electrons", "neighbours": "O at 2.03, 2.03 and 2.04 Å; nearest metal Ga at 2.40 Å", "from_the_defect_Å": 2.83, "in_the_perfect_film": "O at 2.01, 2.02, 2.12 and 2.15 Å; nearest metal Ga at 3.05 Å", "moved_from_there_Å": 1.79, "s_electrons_gained_in_r²SCAN": 0.1, "in_the_perfect_film_in_r²SCAN": {"C_Q_MHz": 15.5, "η": 1.0}, "C_Q_MHz": {"r²SCAN": 17.5, "LAK": 17.7, "HSE06": 17.3}, "η": {"r²SCAN": 0.68, "LAK": 0.67, "HSE06": 0.7}}], "other_atoms_within_4_Å": {"columns": "the atom (and its neighbours), its distance from the defect in Å, C_Q in MHz in the perfect film in r²SCAN, the same here in r²SCAN, LAK and HSE06, and η here in r²SCAN", "rows": ["O 152 (Ga2Zn, was Ga3Zn) 2.02 2.40 3.61 3.41 3.70 0.36", "Ga 21 (4 O) 2.40 -13.9 7.8 7.9 8.1 0.79", "Ga 27 (5 O) 2.55 12.1 12.1 12.2 12.4 0.75", "Ga 44 (4 O) 2.62 26.9 17.5 17.4 18.1 0.23", "O 83 (Ga2Zn) 2.63 4.52 5.33 4.97 5.55 0.19", "O 130 (Ga3) 2.77 3.74 3.76 3.55 3.83 0.90", "Ga 37 (5 O) 2.80 -6.9 -21.5 -22.0 -22.9 0.20", "O 95 (Ga3) 2.96 5.06 -4.39 -4.17 -4.54 0.95", "O 114 (Ga3) 3.00 5.64 4.93 4.66 5.05 0.88", "O 96 (Ga3) 3.11 5.52 5.31 5.04 5.44 0.69", "O 154 (Ga2Zn) 3.42 5.97 5.09 4.75 5.24 0.57", "O 115 (Ga3) 3.44 5.59 5.89 5.57 6.05 0.37", "Ga 47 (4 O) 3.49 11.4 -9.7 -9.7 -10.1 0.65", "Ga 53 (5 O) 3.66 15.7 18.3 18.3 19.0 0.35", "O 102 (Ga2Zn2) 3.67 3.47 3.02 2.79 3.20 0.33", "O 165 (Ga3) 3.68 6.33 6.02 5.60 6.25 0.22", "O 148 (Ga3) 3.72 3.60 4.42 4.18 4.59 0.91", "O 128 (Ga3) 3.74 6.28 6.28 5.86 6.50 0.09", "O 77 (Ga2Zn) 3.89 5.45 5.49 5.16 5.66 0.28"]}, "run_times": ["r²SCAN ground state, with core levels and field gradients, in VASP, 2 runs (174 to 175 atoms): 551 to 831 s each on 16 vCPUs (AMD EPYC, Intel Xeon).", "LAK ground state, with core levels and field gradients, in VASP (175 atoms): 920 s on 16 vCPUs (AMD EPYC).", "HSE06 ground state, with core levels and field gradients, in VASP (175 atoms): 3,300 s on 16 vCPUs (Intel Xeon)."]}